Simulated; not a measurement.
{"formula": "Nb", "space_group": "Im-3m", "property": "relaxed structure and ground state", "method": {"name": "vdW-DF-cx", "program": "VASP 6.6.1", "in_general": "The crystal is relaxed with density functional theory in VASP, a plane-wave PAW code, using vdW-DF-cx, a nonlocal van der Waals functional, with spin. DFT starts from a learned potential's guess (PET-MAD or PET-OMat) where that lies near the starting structure, and from the starting structure too where the guess goes far. A few collinear magnetic orders are tried wherever a moment survives, and the relaxation keeps the starting symmetry unless such an order lowers it. All this is at 0 K, for perfectly ordered crystals, without zero-point energy, spin–orbit coupling or a Hubbard U. VASP gives the energies, forces and stresses, and our own optimiser moves the atoms and the cell, with the stress corrected for the finite cutoff."}, "structure": {"cell": {"a": 3.277}, "sites": [["Nb", "2a", 0, 0, 0]], "relaxed_in": "vdW-DF-cx", "starting_structure": "a measured one from the Crystallography Open Database", "before_relaxation": {"space_group": "Im-3m", "cell": {"a": 3.306}, "sites": [["Nb", "2a", 0, 0, 0]]}}, "values": {"volume_Å3_per_atom": 17.59, "density_g_per_cm3": 8.77, "formation_energy_eV_per_atom": 0.0, "band_gap_eV": 0.0, "magnetic_order": "none"}, "measured": ["Measured at an unlisted temperature: a = 3.300 Å (Wyckoff, Crystal Structures, volume 1, 1963; COD 9008546). The relaxed volume is 2.1% smaller.", "The calculation began from the structure of COD 1539041 (Roberge, Journal of the Less-Common Metals 40, 161, 1975)."], "notes_on_the_results": {"notes": ["Relaxed Nb: space group Im-3m, 1 atom in the primitive cell, 17.59 Å³ per atom, 8.77 g/cm³", "Neighbours: Nb has 14 Nb (8 at 2.84 and 6 at 3.28 Å).", "Formation energy: 0.000 eV per atom, from bcc Nb (space group Im-3m).", "Magnetism: no moments. No lower state came from starting with parallel or opposed spins. The first, coarse run had moments, which died in the relaxation.", "Band gap (vdW-DF-cx): none, so it is a metal. The density of states at the Fermi level, averaged over about 0.1 eV, is 1.48 per eV per atom."]}, "run_times": {"this_calculation": ["VASP, vdW-DF-cx single point, 6 runs (light settings): from 9 s (1 atom, 13×13×13 k-mesh) to 24 s (2 atoms, 1,024 k-points, spin-polarised) on 16 vCPUs, summing to 88 s.", "The learned potential PET-OMat, finite-difference Hessian to precondition DFT's relaxation, 3 runs (1 atom): 9 to 11 s each on 4 vCPUs (AMD EPYC), summing to 31 s.", "VASP, vdW-DF-cx relaxation, 3 runs (1 atom, 3 steps): from 43 s (19×19×19 k-mesh) to 52 s (14×14×14 k-mesh, spin-polarised) on 16 vCPUs, summing to 2.4 min.", "VASP, vdW-DF-cx single point with band energies (1 atom, 14×14×14 k-mesh, bands at 232 k-points): 22 s on 16 vCPUs (AMD EPYC).", "Together these used 70 vCPU-minutes."]}}